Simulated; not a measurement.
{"formula": "Sr2Pd4AgIn3", "space_group": "P-4m2", "property": "Bader charges", "method": {"name": "r²SCAN, with Bader's analysis of the density", "program": "our DFT code", "known_error": "In our tests on over 100 crystals, our DFT code's and VASP's mean charges of an element differed by 0.01 e in the median, and by about 0.3 e at most, in perchlorates, where our DFT code's match a calculation with all the electrons."}, "notes": ["Sites are numbered by element in the order of the structure's list, and are given only where an element's atoms differ by 0.05 e or more.", "A Bader charge is not an oxidation state: in a salt it's usually smaller, and in an alloy it also counts how the atoms share the space.", "Our own script averages the atoms' charges, and gives any maximum of the density on a bond between two like atoms of a non-metal or metalloid to those atoms.", "Electrons between the atoms, as in an electride, count as an atom's unless the density has a maximum there."], "structure": {"cell": {"a": 4.618, "c": 10.809}, "sites": [["Sr", "2g", 0, 0.5, 0.2484], ["Pd", "1a", 0, 0, 0], ["Pd", "1b", 0.5, 0.5, 0], ["Pd", "2g", 0, 0.5, 0.6345], ["Ag", "1c", 0.5, 0.5, 0.5], ["In", "1d", 0, 0, 0.5], ["In", "2g", 0, 0.5, 0.8777]], "relaxed_in": "r²SCAN", "starting_structure": "a calculated one from the Alexandria database"}, "values": {"mean_charges_e": {"Sr": 1.44, "Pd": -0.84, "Ag": -0.25, "In": 0.24}, "charges_of_unlike_sites_e": {"Pd1": -0.79, "Pd2": -0.79, "Pd3": -0.89}, "mean_basin_volumes_Å3": {"Sr": 20.0, "Pd": 25.0, "Ag": 22.5, "In": 22.6}}, "ground_state": {"method": "r²SCAN", "program": "our DFT code", "energy_above_hull_meV_per_atom": 59, "magnetic_order": "none"}, "run_times": {"this_property": ["Our DFT code, r²SCAN single point with Bader charges (10 atoms, 384 k-points): 56 s on 4 vCPUs (Intel Xeon)."]}}